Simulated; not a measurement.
{"formula": "La3MnFeS7", "space_group": "P6_3", "property": "Bader charges", "method": {"name": "r²SCAN, with Bader's analysis of the density", "program": "our DFT code", "known_error": "In our tests on over 100 crystals, our DFT code's and VASP's mean charges of an element differed by 0.01 e in the median, and by about 0.3 e at most, in perchlorates, where our DFT code's match a calculation with all the electrons."}, "notes": ["Sites are numbered by element in the order of the structure's list, and are given only where an element's atoms differ by 0.05 e or more.", "A Bader charge is not an oxidation state: in a salt it's usually smaller, and in an alloy it also counts how the atoms share the space.", "Our own script averages the atoms' charges, and gives any maximum of the density on a bond between two like atoms of a non-metal or metalloid to those atoms.", "The remaining notes are on the crystal's structure and ground state.", "r²SCAN can choose the wrong magnetic order, or give one to a crystal that really has none."], "caution": "The crystal's structure or ground state is in some doubt; see the notes after the results.", "values": {"mean_charges_e": {"La": 1.95, "Mn": 1.21, "Fe": 1.23, "S": -1.18}, "charges_of_unlike_sites_e": {"S1": -1.15, "S2": -1.28, "S3": -1.1}, "mean_basin_volumes_Å3": {"La": 20.9, "Mn": 10.8, "Fe": 11.3, "S": 27.1}}, "structure": {"cell": {"a": 10.28, "c": 6}, "sites": [["La", "6c", 0.1396, 0.3755, 0], ["Mn", "2a", 0, 0, 0.2261], ["Fe", "2b", "1/3", "2/3", 0.5844], ["S", "2b", "1/3", "2/3", 0.2129], ["S", "6c", 0.0871, 0.2335, 0.4689], ["S", "6c", 0.1012, 0.5828, 0.7249]], "relaxed_in": "r²SCAN", "starting_structure": "a calculated one from the Materials Project"}, "ground_state": {"method": "r²SCAN", "program": "our DFT code", "energy_above_hull_meV_per_atom": 0, "magnetic_order": "antiferromagnetic"}, "notes_on_the_results": {"notes": ["The remaining notes are on the crystal's structure and ground state.", "Without a U, the gap in r²SCAN of a compound with moments on an open d shell can be several times too narrow."]}, "run_times": {"this_property": ["Our DFT code, r²SCAN single point with Bader charges (24 atoms, 96 k-points, spin-polarised): 67 s on 16 vCPUs (AMD EPYC)."]}}